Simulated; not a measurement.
{"formula": "Ba4Ga6O12S", "space_group": "I-43m", "property": "elastic stiffness", "method": {"name": "r²SCAN, from the stresses under strains of about 1% with the atoms relaxed, at 0 K", "program": "dft", "known_error": "In our tests of r²SCAN on semiconductors and insulators without moments, the bulk modulus was typically 6% from the measured one (167 crystals), and the shear modulus 4%, mostly too high (57)."}, "notes": ["The constants are the independent ones, in Voigt's notation.", "The first three moduli are a polycrystal's, as Hill's means of Reuss's and Voigt's bounds, and they give the sound speeds and the Debye temperature. The hydrostatic bulk modulus is a single crystal's, in the limit of zero pressure. The minimum conductivity is Cahill's estimate of what vibrations alone would carry in the same solid fully disordered, at high temperature, and isn't the crystal's.", "An elastically stable crystal can still have unstable vibrations.", "The remaining notes are on the crystal's structure and ground state.", "The gap in r²SCAN is typically 20 to 30% too narrow, by our tests."], "values": {"bulk_modulus_GPa": 78.0, "shear_modulus_GPa": 26.2, "young_modulus_GPa": 70.6, "poisson_ratio": 0.35, "elastically_stable": true, "elastic_constants_GPa": {"C11": 102, "C12": 65.7, "C44": 33.1}, "density_g_per_cm3": 4.3, "hydrostatic_bulk_modulus_GPa": 78.0, "bulk_modulus_bounds_GPa": [78.0, 78.0], "shear_modulus_bounds_GPa": [25.1, 27.2], "universal_anisotropy_index": 0.42, "bulk_over_shear_modulus": 2.98, "young_moduli_along_x_y_z_GPa": [51.2, 51.2, 51.2], "linear_compressibilities_along_x_y_z_per_TPa": [4.28, 4.28, 4.28], "longitudinal_sound_speed_km_per_s": 5.12, "transverse_sound_speed_km_per_s": 2.47, "mean_sound_speed_km_per_s": 2.77, "debye_temperature_K": 304, "minimum_lattice_thermal_conductivity_W_per_m_K": 0.76}, "structure": {"cell": {"a": 9.729}, "sites": [["Ba", "8c", 0.1849, 0.1849, 0.1849], ["Ga", "12d", 0.25, 0.5, 0], ["O", "24g", 0.1577, 0.1577, 0.4543], ["S", "2a", 0, 0, 0]], "relaxed_in": "r²SCAN", "starting_structure": "a calculated one from the Open Quantum Materials Database"}, "ground_state": {"method": "r²SCAN", "program": "dft", "energy_above_hull_meV_per_atom": 40, "magnetic_order": "none"}, "run_times": {"this_property": ["r²SCAN relaxation in a fixed cell for the elastic constants, 3 runs (23 atoms, 4×4×4 k-mesh): from 8 s (1 step) to 38 s (5 steps) on 16 vCPUs, summing to 80 s."]}}